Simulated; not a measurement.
{"formula": "K3Pm3ThSe8", "space_group": "R-3m", "property": "relaxed structure and formation energy", "method": {"name": "r²SCAN+rVV10", "program": "our DFT code"}, "notes": ["A learned potential took the relaxation's first steps, and DFT finished it. No distortion of lower symmetry was looked for, except any that an order of spins or orbitals brings, so the crystal may be unstable against one.", "The values with spin–orbit coupling rest on a further run, with no atom moved. All the others leave it out. In our tests on ThN and ThTe, the coupling raised the formation energy by 0.01 eV per atom in our DFT code, but by 0.06 and 0.03 in VASP.", "The hull is built from a list of measured and predicted phases of these elements, in the same method. Most of those were relaxed by a learned potential and then loosely by DFT, which in a few left the potential's cell as it was.", "The density takes Pm's mass number as 145.", "A label such as Se1 counts that element's sites, in the structure's order.", "The formation energy is relative to bcc K, double hcp Pm, fcc Th and trigonal Se.", "Our list of phases has no other structure of this formula, so none was compared.", "Pm is calculated as trivalent, with its 4f electrons held in the core, so their moment and levels are left out. Its PAW file is pslibrary's, regenerated with an added f projector that was set by agreement with VASP.", "Holding 4f in the core leaves false steps in formation energy from one lanthanide to the next. The energy above the hull mostly cancels these steps. A frozen 4f shell overstates the lanthanides' contraction. In our r²SCAN tests against measured cells, insulators' volumes were typically 2% too large with Pr or Nd and 1 to 2% too small with Dy to Tm, against 0.5% too large with Y, La or Lu.", "In our tests on compounds of Th, Pa and U, spin–orbit coupling's change in the formation energy was up to 0.08 eV per atom more positive in VASP than in our DFT code.", "The gap in r²SCAN+rVV10 is usually too narrow, but the 4f levels that are left out, above all Pr's and Tb's, can really lie inside a wide gap, and make the real one narrower still.", "With spin–orbit coupling a gap in r²SCAN+rVV10 is usually too narrow, so it needn't be nearer the real one than the gap without.", "Its values with spin–orbit coupling are our DFT code's without it, plus the changes that VASP finds in r²SCAN, since our DFT code can't add it with our PAW files that hold 4f electrons in the core."], "values": {"formation_energy_eV_per_atom": -2.018, "energy_above_hull_meV_per_atom": 24, "band_gap_eV": 2.3, "gap_is_direct": true, "least_direct_gap_eV": 2.3, "density_g_per_cm3": 4.88, "volume_Å3_per_atom": 32.13, "magnetic_order_without_4f_moments": "none", "formation_energy_with_spin_orbit_eV_per_atom": -2.007, "band_gap_with_spin_orbit_eV": 2.16, "least_direct_gap_with_spin_orbit_eV": 2.16, "dimensions_of_bonding": 3, "is_polar": false, "nearest_neighbours_Å": {"Th–Se": 2.92, "Pm–Se": 2.95, "K–Se": 3.3}, "neighbours": {"K": "6 Se (2 at 3.30 and 4 at 3.31 Å) [KSe₆ octahedron, angles 80 to 100°]", "Pm": "6 Se at 2.95 Å [PmSe₆ octahedron, angles 86 to 94°]", "Th": "6 Se at 2.92 Å [ThSe₆ octahedron]", "Se1": "3 Pm at 2.95 Å and 3 K at 3.30 Å", "Se2": "1 Th at 2.92 Å, 2 Pm at 2.95 Å and 2 K at 3.31 Å"}, "lowest_mixture_of_other_formulas": [{"formula": "KPmSe2", "space_group": "R-3m", "share_of_atoms": 0.8, "formation_energy_eV_per_atom": -2.043, "structure_is_by_analogy": true}, {"formula": "ThSe2", "space_group": "Pnma", "share_of_atoms": 0.2, "formation_energy_eV_per_atom": -2.036, "structure_is_from": "the Materials Project"}], "energy_above_that_mixture_meV_per_atom": 24}, "structure": {"cell": {"a": 8.543, "c": 22.88}, "sites": [["K", "9d", 0.5, 0, 0.5], ["Pm", "9e", 0.5, 0, 0], ["Th", "3a", 0, 0, 0], ["Se", "6c", 0, 0, 0.2628], ["Se", "18h", 0.1653, 0.8347, 0.0697]], "relaxed_in": "r²SCAN+rVV10", "before_relaxation": {"source": "a calculated one from the Alexandria database", "space_group": "R-3m", "cell": {"a": 8.608, "c": 23.423}, "sites": [["K", "9d", 0.5, 0, 0.5], ["Pm", "9e", 0.5, 0, 0], ["Th", "3a", 0, 0, 0], ["Se", "6c", 0, 0, 0.2639], ["Se", "18h", 0.1649, 0.8351, 0.0682]]}}, "notes_on_the_results": {"notes": ["Through its 6 Se, Pm shares edges with 4 Pm and 2 Th. Through its 6 Se, Th shares edges with 6 Pm. That count leaves out K.", "Promethium and thorium have no stable isotopes, so this crystal is radioactive.", "No moments survive from a start with parallel spins.", "The band gap is direct, at Γ.", "In VASP's r²SCAN, the gap with spin–orbit coupling is 2.21 eV, against 2.35 eV without it. Its band edges weren't searched for again with spin–orbit coupling, so its gap with that may be too wide."], "on_the_method": {"known_error": "On compounds with a large volume per atom in our tests, it missed measured formation enthalpies by 0.06 eV per atom and volumes by 1.7% on average. Its competing phases and elements may have used any of our builds. Put on one zero, their energies agreed within 0.13 meV per atom in nine of ten, but about one magnetic run in fifty ended in another state."}}, "run_times": {"relaxation_and_ground_state": ["The learned potential PET-OMat, first guess at the structure, which DFT may not use (15 atoms): 8 s on 4 vCPUs (AMD EPYC).", "Our DFT code, r²SCAN+rVV10 single point, 2 runs (15 atoms): 25 s (25 k-points, spin-polarised) and 38 s (108 k-points) on 4 vCPUs (Intel Xeon).", "Our DFT code, r²SCAN+rVV10 relaxation (15 atoms, 25 k-points, 5 steps): 14 s on 16 vCPUs (Intel Xeon).", "Our DFT code, r²SCAN+rVV10 single point with band energies (15 atoms, 25 k-points, bands at 35 k-points): 13 s on 16 vCPUs (Intel Xeon).", "Our DFT code, r²SCAN+rVV10 single point with band energies (15 atoms, 25 k-points, bands at 3 k-points): 19 s on 4 vCPUs (Intel Xeon)."]}}